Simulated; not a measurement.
{"material": "amorphous Al₀.₈Si₀.₂O₀.₆₄N₀.₆₄ on InGaAs₂", "family": "amorphous insulators on silicon, germanium and other cubic channels", "design": {"channel": "InGaAs2", "host": "Al", "guest": "Si", "share": 0.2, "nitrogen": 0.5}, "what": "one cell of amorphous Al₀.₈Si₀.₂O₀.₆₄N₀.₆₄", "formula": "Al48N38O39Si12", "method": "Quenched from the melt with the learned potential PET-MAD, which also gave the vibrations, and relaxed with its cell in r²SCAN (our DFT code). The gap with vibrations is from one snapshot, so its difference from the gap at rest is noisy. A gap is at Γ. It passes over one filled level for every 20 anions, and up to as many empty ones that are spread over fewer than ten atoms. Our DFT code is version 0.2.0, and VASP is version 6.6.1, in our patched build r10. PET-MAD gives forces in two ways, as the gradient of its energy and by a quicker direct prediction, which needn't agree with it. This cell was quenched with the gradient, and the glasses in the method's own check against measurements with the direct forces. The optical permittivity is from r²SCAN in VASP.", "check_against_measurements": {"summary": "This method failed its check, against internal photoemission from one group on 12 channels and photoemission from seven groups on silicon. Between channels, a change in the insulator's conduction edge over the channel's valence edge was 0.68 eV off (root mean square), where 0.5 was allowed and predicting no change gives 0.70. A change of insulator was 0.69 eV off for electrons, against 0.64, and 0.87 for holes, against 0.92. Without silica, both were about twice as far off as predicting no change. Against internal photoemission, the conduction edges of insulators other than silica lay 0.5 eV too low on silicon, on average, and 0.5 eV too high on germanium. Barriers for holes were 0.7 eV too high on average, and Al₂O₃'s and HfO₂'s on silicon 0.9 to 2.3 eV too high. Nine of the alloy channels weren't compared, SiGe among them. The channel's gap, which the barrier for electrons subtracts, is unchecked, as are the density, the permittivity and the bonds.", "properties": {}}, "caveats": ["By our own rule, a cell is partly crystallised if its cations' strongest Bragg peak is over half a perfect crystal's. Glassy ones have 0.15 to 0.4 of it, and some lie between.", "The hybrid's gaps of these glasses can miss those of real films by about 2 eV either way. Silica's is 9.9 eV against a measured 8.9 (Afanas'ev and Stesmans, 2000)."], "quench_ps": 14.1, "partly_crystallised": false, "density_g_cm3": 2.878, "optical_permittivity_zz": 3.346, "gap_ev": {"r2scan": 3.44, "hse06": 4.3, "dielectric_dependent_pbe0": 5.463, "dielectric_dependent_pbe0_with_vibrations": 5.331}, "cations": {"Al": {"anions_around": 4.25, "median_bond_angstrom": 1.863}, "Si": {"anions_around": 4.083, "median_bond_angstrom": 1.714}}, "largest_force_left_ev_angstrom": 0.04, "structure_from_learned_potential": {"lattice_angstrom": [[11.723, 0.0, 0.0], [0.0, 11.723, 0.0], [0.0, 0.0, 11.723]], "sites_fractional": [["O", 0.1156, 0.9397, 0.3564], ["O", 0.5285, 0.7318, 0.8344], ["Al", 0.6605, 0.2064, 0.3349], ["O", 0.1842, 0.3237, 0.2615], ["N", 0.3008, 0.6107, 0.2585], ["Si", 0.0164, 0.8587, 0.8303], ["O", 0.7186, 0.4926, 0.2842], ["Al", 0.1938, 0.3067, 0.4153], ["Al", 0.7562, 0.7587, 0.0281], ["N", 0.718, 0.1669, 0.4833], ["N", 0.1196, 0.9405, 0.7657], ["Al", 0.8452, 0.7244, 0.3907], ["Al", 0.0471, 0.4694, 0.6907], ["Al", 0.8926, 0.1194, 0.1997], ["N", 0.1689, 0.5913, 0.6488], ["N", 0.0652, 0.5756, 0.17], ["Al", 0.6397, 0.6289, 0.8319], ["Al", 0.0279, 0.2269, 0.9834], ["N", 0.6659, 0.4852, 0.8955], ["Al", 0.6489, 0.655, 0.5614], ["N", 0.4735, 0.9196, 0.4374], ["N", 0.6457, 0.5616, 0.6863], ["Al", 0.8602, 0.5334, 0.572], ["N", 0.5533, 0.5595, 0.4659], ["Al", 0.9396, 0.3602, 0.4572], ["N", 0.5158, 0.6741, 0.2454], ["O", 0.7676, 0.7076, 0.8788], ["N", 0.9102, 0.5543, 0.9934], ["N", 0.3785, 0.8498, 0.6786], ["Al", 0.2952, 0.8534, 0.0723], ["O", 0.3881, 0.5163, 0.6552], ["O", 0.9279, 0.848, 0.7233], ["O", 0.1985, 0.201, 0.0869], ["Al", 0.3163, 0.659, 0.6495], ["N", 0.7743, 0.2222, 0.2329], ["O", 0.7981, 0.3743, 0.0838], ["Al", 0.4564, 0.0969, 0.8341], ["Si", 0.0784, 0.8183, 0.4259], ["Al", 0.0696, 0.4187, 0.2011], ["Al", 0.5283, 0.8511, 0.7363], ["O", 0.7708, 0.9674, 0.9178], ["Si", 0.0105, 0.1743, 0.5732], ["O", 0.9491, 0.3859, 0.2955], ["Al", 0.2688, 0.4279, 0.6247], ["Al", 0.5262, 0.489, 0.6077], ["O", 0.8703, 0.0452, 0.336], ["Al", 0.3919, 0.7339, 0.9028], ["Al", 0.7514, 0.4606, 0.7612], ["Al", 0.4981, 0.1739, 0.0681], ["O", 0.3218, 0.0763, 0.7693], ["Al", 0.5108, 0.7987, 0.1407], ["N", 0.3913, 0.7186, 0.0565], ["Al", 0.2784, 0.9296, 0.7692], ["Si", 0.4283, 0.8232, 0.5429], ["Al", 0.4476, 0.2427, 0.3386], ["O", 0.1159, 0.8465, 0.5543], ["Al", 0.7321, 0.2258, 0.0771], ["O", 0.0994, 0.4993, 0.8477], ["O", 0.0482, 0.355, 0.0669], ["O", 0.3194, 0.8689, 0.9098], ["Si", 0.0734, 0.0813, 0.7872], ["O", 0.0406, 0.0839, 0.2229], ["O", 0.939, 0.8291, 0.4265], ["O", 0.342, 0.2854, 0.6515], ["O", 0.9094, 0.7617, 0.0893], ["N", 0.0556, 0.2235, 0.4406], ["Al", 0.4219, 0.6322, 0.3785], ["Al", 0.0438, 0.8046, 0.037], ["Al", 0.5149, 0.3706, 0.1613], ["Al", 0.2241, 0.2178, 0.7299], ["O", 0.3244, 0.2414, 0.4145], ["O", 0.7962, 0.6594, 0.5194], ["Si", 0.8114, 0.0537, 0.4651], ["Al", 0.6464, 0.4451, 0.4074], ["N", 0.9308, 0.0995, 0.8116], ["O", 0.4511, 0.4926, 0.1122], ["N", 0.5902, 0.2989, 0.0378], ["O", 0.6247, 0.0898, 0.0564], ["Al", 0.9069, 0.6385, 0.8567], ["Si", 0.8897, 0.0314, 0.936], ["Al", 0.418, 0.0007, 0.3049], ["O", 0.301, 0.6611, 0.811], ["N", 0.002, 0.4867, 0.5267], ["N", 0.1164, 0.1312, 0.6569], ["O", 0.5027, 0.1202, 0.6055], ["Si", 0.2658, 0.2159, 0.204], ["Al", 0.6731, 0.6355, 0.2471], ["Al", 0.572, 0.0636, 0.487], ["Si", 0.4052, 0.6127, 0.1585], ["O", 0.7073, 0.96, 0.4782], ["N", 0.8933, 0.5318, 0.7327], ["N", 0.158, 0.801, 0.1542], ["Si", 0.1629, 0.6665, 0.2401], ["Al", 0.1546, 0.6306, 0.8072], ["O", 0.9571, 0.3209, 0.8802], ["O", 0.2154, 0.9842, 0.0658], ["Al", 0.1556, 0.9777, 0.2077], ["N", 0.5052, 0.2403, 0.8037], ["Al", 0.6101, 0.3305, 0.8788], ["N", 0.991, 0.929, 0.9565], ["N", 0.5797, 0.7951, 0.5888], ["Al", 0.2481, 0.1056, 0.9848], ["Si", 0.914, 0.6256, 0.1395], ["N", 0.1474, 0.1666, 0.8813], ["N", 0.0498, 0.7258, 0.881], ["N", 0.9136, 0.2695, 0.6185], ["N", 0.9437, 0.0426, 0.5342], ["O", 0.5519, 0.3411, 0.5907], ["Al", 0.1285, 0.5731, 0.4927], ["N", 0.5676, 0.3394, 0.3196], ["Al", 0.7509, 0.284, 0.5912], ["N", 0.7767, 0.4107, 0.498], ["O", 0.8827, 0.6416, 0.2775], ["Al", 0.7604, 0.5034, 0.0176], ["Al", 0.8105, 0.3796, 0.2336], ["N", 0.7347, 0.3042, 0.7576], ["N", 0.8869, 0.1395, 0.0404], ["N", 0.123, 0.6901, 0.3812], ["Al", 0.8812, 0.2461, 0.7732], ["Si", 0.479, 0.245, 0.6622], ["O", 0.275, 0.0784, 0.2632], ["N", 0.744, 0.6261, 0.1109], ["N", 0.532, 0.1088, 0.3391], ["O", 0.7, 0.7582, 0.3494], ["O", 0.4102, 0.9084, 0.1825], ["O", 0.2236, 0.4434, 0.4775], ["O", 0.5466, 0.9709, 0.8355], ["O", 0.4006, 0.1064, 0.9773], ["N", 0.6299, 0.841, 0.0582], ["Al", 0.0083, 0.445, 0.9518], ["N", 0.406, 0.2478, 0.1814], ["Al", 0.619, 0.8473, 0.4403], ["Al", 0.0242, 0.0673, 0.3787], ["Al", 0.6353, 0.9658, 0.9709], ["N", 0.3601, 0.7054, 0.5021], ["Al", 0.0131, 0.9246, 0.6249], ["O", 0.1543, 0.3564, 0.6931]]}, "structure_after_r2scan": {"lattice_angstrom": [[11.496, 0.212, -0.106], [0.212, 12.003, -0.063], [-0.106, -0.063, 11.667]], "sites_fractional": [["O", 0.117, 0.9315, 0.3578], ["O", 0.5294, 0.7361, 0.8312], ["Al", 0.6616, 0.2058, 0.3337], ["O", 0.1797, 0.3204, 0.263], ["N", 0.3045, 0.6164, 0.258], ["Si", 0.0136, 0.8614, 0.8287], ["O", 0.7141, 0.4899, 0.2785], ["Al", 0.1897, 0.301, 0.4167], ["Al", 0.7539, 0.7552, 0.0265], ["N", 0.7176, 0.1677, 0.4831], ["N", 0.1165, 0.9432, 0.7642], ["Al", 0.8472, 0.7236, 0.3973], ["Al", 0.0479, 0.4697, 0.6915], ["Al", 0.8932, 0.1196, 0.2004], ["N", 0.1646, 0.586, 0.6458], ["N", 0.0632, 0.5762, 0.1741], ["Al", 0.638, 0.6288, 0.8283], ["Al", 0.0388, 0.2298, 0.9919], ["N", 0.6596, 0.4879, 0.8947], ["Al", 0.6456, 0.6539, 0.5592], ["N", 0.4729, 0.9225, 0.4383], ["N", 0.6458, 0.5608, 0.6831], ["Al", 0.854, 0.5261, 0.5723], ["N", 0.551, 0.5579, 0.4641], ["Al", 0.9358, 0.3551, 0.4588], ["N", 0.5215, 0.6747, 0.2442], ["O", 0.7658, 0.7061, 0.8762], ["N", 0.9116, 0.5524, 0.9921], ["N", 0.3849, 0.8682, 0.6772], ["Al", 0.2946, 0.8498, 0.073], ["O", 0.3871, 0.5102, 0.6497], ["O", 0.9244, 0.854, 0.7187], ["O", 0.1847, 0.1909, 0.0911], ["Al", 0.3127, 0.6489, 0.6406], ["N", 0.7768, 0.226, 0.2332], ["O", 0.7987, 0.3752, 0.0817], ["Al", 0.4586, 0.0984, 0.8352], ["Si", 0.081, 0.8143, 0.4291], ["Al", 0.0691, 0.4222, 0.2032], ["Al", 0.5334, 0.8563, 0.7382], ["O", 0.7694, 0.9816, 0.9164], ["Si", 0.0103, 0.1733, 0.573], ["O", 0.9497, 0.3887, 0.2961], ["Al", 0.2684, 0.4217, 0.6243], ["Al", 0.5291, 0.4859, 0.6039], ["O", 0.8664, 0.0437, 0.334], ["Al", 0.3916, 0.7393, 0.8974], ["Al", 0.7508, 0.4595, 0.7637], ["Al", 0.4983, 0.1774, 0.0676], ["O", 0.323, 0.0804, 0.7677], ["Al", 0.5151, 0.7972, 0.1413], ["N", 0.3943, 0.7184, 0.0526], ["Al", 0.2797, 0.9369, 0.7677], ["Si", 0.4287, 0.8285, 0.5454], ["Al", 0.4459, 0.241, 0.335], ["O", 0.1218, 0.8428, 0.5575], ["Al", 0.7348, 0.2289, 0.0754], ["O", 0.1041, 0.5054, 0.849], ["O", 0.0571, 0.3619, 0.0666], ["O", 0.3182, 0.8718, 0.9089], ["Si", 0.074, 0.0836, 0.7863], ["O", 0.0411, 0.0781, 0.2274], ["O", 0.9381, 0.8285, 0.433], ["O", 0.3429, 0.2836, 0.6494], ["O", 0.9079, 0.7582, 0.0878], ["N", 0.0525, 0.2193, 0.4398], ["Al", 0.4249, 0.6378, 0.378], ["Al", 0.0406, 0.8047, 0.0366], ["Al", 0.5087, 0.3704, 0.1611], ["Al", 0.2275, 0.2165, 0.7326], ["O", 0.3239, 0.2354, 0.4132], ["O", 0.7967, 0.6534, 0.5197], ["Si", 0.8114, 0.0546, 0.4649], ["Al", 0.6426, 0.4447, 0.4001], ["N", 0.9295, 0.1024, 0.8105], ["O", 0.4505, 0.4944, 0.1122], ["N", 0.5873, 0.3, 0.0374], ["O", 0.6284, 0.094, 0.0626], ["Al", 0.908, 0.6357, 0.8569], ["Si", 0.8912, 0.0381, 0.9355], ["Al", 0.4206, 0.0005, 0.3042], ["O", 0.3023, 0.6686, 0.8001], ["N", 0.9981, 0.4796, 0.5267], ["N", 0.1192, 0.134, 0.6588], ["O", 0.5083, 0.1234, 0.6053], ["Si", 0.2604, 0.2118, 0.2059], ["Al", 0.6847, 0.6368, 0.2497], ["Al", 0.5735, 0.0664, 0.485], ["Si", 0.41, 0.6161, 0.1574], ["O", 0.7089, 0.964, 0.4822], ["N", 0.8926, 0.5276, 0.734], ["N", 0.1569, 0.7983, 0.1548], ["Si", 0.1619, 0.6665, 0.2404], ["Al", 0.1549, 0.6323, 0.803], ["O", 0.9645, 0.3209, 0.8808], ["O", 0.2143, 0.9798, 0.0691], ["Al", 0.1566, 0.9725, 0.2106], ["N", 0.5059, 0.2385, 0.8065], ["Al", 0.6078, 0.3331, 0.879], ["N", 0.9886, 0.9285, 0.9568], ["N", 0.5838, 0.7954, 0.59], ["Al", 0.2474, 0.0974, 0.9897], ["Si", 0.9112, 0.6246, 0.1371], ["N", 0.1492, 0.1633, 0.8837], ["N", 0.0469, 0.7281, 0.877], ["N", 0.9104, 0.2676, 0.6181], ["N", 0.9479, 0.0427, 0.5331], ["O", 0.5565, 0.3388, 0.5955], ["Al", 0.1205, 0.5649, 0.4898], ["N", 0.5637, 0.3371, 0.3182], ["Al", 0.7441, 0.2859, 0.5908], ["N", 0.7721, 0.4073, 0.4955], ["O", 0.8706, 0.643, 0.2772], ["Al", 0.7599, 0.5028, 0.0165], ["Al", 0.8102, 0.3779, 0.2318], ["N", 0.7333, 0.3081, 0.7606], ["N", 0.8913, 0.1451, 0.0411], ["N", 0.119, 0.685, 0.3831], ["Al", 0.8834, 0.2485, 0.7745], ["Si", 0.4827, 0.2444, 0.6637], ["O", 0.276, 0.0772, 0.2631], ["N", 0.7442, 0.626, 0.1072], ["N", 0.534, 0.108, 0.3351], ["O", 0.6993, 0.7614, 0.3552], ["O", 0.4098, 0.904, 0.1848], ["O", 0.2199, 0.436, 0.4762], ["O", 0.549, 0.9726, 0.8394], ["O", 0.4008, 0.1059, 0.9792], ["N", 0.6326, 0.846, 0.0605], ["Al", 0.014, 0.4445, 0.9484], ["N", 0.3991, 0.2492, 0.1777], ["Al", 0.6223, 0.8522, 0.4473], ["Al", 0.0248, 0.0615, 0.3814], ["Al", 0.6377, 0.9704, 0.9775], ["N", 0.3629, 0.7108, 0.5055], ["Al", 0.0139, 0.923, 0.6237], ["O", 0.1558, 0.3565, 0.6982]]}, "run_times": ["r²SCAN and HSE06 on the channel's crystal in our DFT code (8 atoms): 279 s on 16 vCPUs (AMD EPYC).", "melt and quench of the insulator on the channel with PET-MAD, 10 runs (280 atoms): 693 to 2,501 s each on 16 vCPUs (AMD EPYC, Intel Xeon).", "r²SCAN relaxation of the stack in our DFT code, 10 runs (280 atoms): 294 to 865 s each on 16 vCPUs (AMD EPYC, Intel Xeon).", "melt, quench and vibrations of the glass with PET-MAD, on its energy's gradient, 6 runs (137 atoms): 5,158 to 5,510 s each on 4 vCPUs (AMD EPYC).", "r²SCAN relaxation of the glass in our DFT code, 6 runs (137 atoms): 93 to 279 s each on 16 vCPUs (AMD EPYC, Intel Xeon).", "levels of the glass in our DFT code, once with HSE06 and twice with dielectric-dependent PBE0, 6 runs (137 atoms): 135 to 282 s each on 16 vCPUs (AMD EPYC, Intel Xeon)."]}